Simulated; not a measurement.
{"formula": "MgGaAlTeSe3", "space_group": "P1", "property": "large polarons", "method": {"name": "r²SCAN+rVV10, by Fröhlich's model and Feynman's solution of it, from the band masses, the Born charges and the vibrations at Γ, with the response to a field in r²SCAN", "program": "dft", "known_error": "In our tests on six simple semiconductors and halides, the electrons' coupling lay within 20% of the value that follows from measurements in five (listed by Devreese, arXiv:cond-mat/0004497) and was half of it in CuCl (whose measured phonon we took from memory), and holes, edges of d or f bands and compounds of Pb, Bi or Po weren't tested."}, "notes": ["Spin–orbit coupling is left out. Where an edge is made of the levels of Te or Se, other than s levels, it can change that carrier's mass severalfold, and the other values change with the mass.", "Masses are in electron masses, at the polar phonons' energy from each band edge, and α is the Fröhlich coupling. The model leaves out short-range forces, which can trap a carrier whatever its α.", "Here k is in the reciprocal vectors of the cell that is given.", "The remaining notes are on the crystal's structure and ground state.", "The gap in r²SCAN+rVV10 is typically 20 to 30% too narrow, by our tests."], "caution": "Some of these results are doubtful; see the notes after them.", "values": {"electron_frohlich_coupling": 0.541, "electron_polaron_binding_meV": 19, "electron_polaron_mass_m_e": 0.27, "hole_frohlich_coupling": null, "hole_polaron_binding_meV": null, "hole_polaron_mass_m_e": null, "mean_longitudinal_polar_phonon_meV": 34}, "structure": {"cell": {"a": 5.798, "b": 5.914, "c": 6.777, "alpha": 114.26, "beta": 114.51, "gamma": 91.06}, "sites": [["Mg", "1a", 0, 0, 0], ["Ga", "1a", 0.5276, 0.4895, 0.0132], ["Al", "1a", 0.7862, 0.2624, 0.5235], ["Te", "1a", 0.4071, 0.8624, 0.2974], ["Se", "1a", 0.1528, 0.1306, 0.7461], ["Se", "1a", 0.6255, 0.5963, 0.7429], ["Se", "1a", 0.9007, 0.3941, 0.2786]], "relaxed_in": "r²SCAN+rVV10", "starting_structure": "a calculated one from the Open Quantum Materials Database"}, "ground_state": {"method": "r²SCAN+rVV10", "program": "dft", "energy_above_hull_meV_per_atom": 37, "magnetic_order": "none"}, "notes_on_the_results": {"notes": ["ε∞ is 5.89 and ε₀ is 8.57, and 1/ε∞ − 1/ε₀, as a mean over directions, is 0.0530. The longitudinal polar modes that screen most lie between 16 and 47 meV.", "Electrons, at Γ: the conductivity mass is 0.25, and α uses ⟨√m⟩² = 0.25. Summed over the polar modes, α is 0.54, and with a mean phonon of 34 meV the length √(ħ/2mω) is 21.0 Å. The polaron is bound by 18.7 meV, and its mass is 0.27. Another valley at the zone-boundary point k = (0, 0, 0.5), 0.07 eV further from the gap, is left out.", "Holes, at the zone-boundary point k = (0.5, −0.5, 0): the conductivity mass is 1.1, and α uses ⟨√m⟩² = 1.5. Summed over the polar modes, α is 1.34, and with a mean phonon of 34 meV the length √(ħ/2mω) is 8.7 Å. The polaron is bound by 46.3 meV, and its mass is 1.6. With the band's anisotropy, the coupling is taken to add to the polaron's mass as α = 2.07 would in a round band. By direction and band, the masses run from about 0.43 to 13 or more, so one mass stands for them only roughly. None of these numbers for the holes counts as a value, since in r²SCAN+rVV10 another valley at a point near k = (0.02, −0.02, 0), or a flat stretch of the band, lies within 0.05 eV of their edge, and the model leaves that out."]}, "run_times": {"this_property": ["r²SCAN+rVV10 finite-difference Γ-point phonons with their ground state (7 atoms, 100 k-points): 2.8 min on 16 vCPUs (Intel Xeon).", "r²SCAN DFPT permittivity and Born charges with their ground state (7 atoms, 100 k-points, further k-points of its own for the field's response): 23 s on 16 vCPUs (AMD EPYC).", "r²SCAN+rVV10 single point with band energies, 2 runs (7 atoms, 4×4×4 k-mesh, bands at 189 k-points): 9 to 12 s each on 16 vCPUs.", "r²SCAN+rVV10 single point with band energies, 6 runs (7 atoms, 4×4×4 k-mesh): from 22 s (bands at 15 k-points) to 36 s (bands at 30 k-points) on 4 vCPUs (Intel Xeon), summing to 3.0 min.", "Together these used 68 vCPU-minutes."]}}